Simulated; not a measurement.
{"formula": "C12H8CdN2O5", "space_group": "P-1", "property": "orbital make-up of the electronic states", "method": {"name": "r²SCAN+rVV10, with Löwdin's projections of the states", "program": "our DFT code", "known_error": "In our tests on 61 crystals, our DFT code and VASP agreed within 0.05 eV on a centre and 1 point on a share nine times in ten, but another choice of orbitals often changes a share by 10 to 60% of itself, and typically moves a centre by 0.1 eV, or by 0.3 for an early metal's d and 0.7 for a metal's p."}, "notes": ["Our DFT code projects the states on free atoms' orbitals, made orthogonal by Löwdin's method, and our own script averages over energy, so counts and shares are approximate.", "A shell's centre is the mean energy of the middle 80% of its filled states, over all its element's atoms, and its marks are the means around their 10% and 90% points. Its count includes its share of the bonds, so a formally empty shell has one too.", "In our tests against measurement (in arXiv:1505.05245 and arXiv:2007.11150), r²SCAN put the d states of Zn and Cd 1.6 to 3.2 eV too high.", "Energies are from the valence-band top, and states are counted down to −12 eV, or −17 for Cd 4d. A shell may have gaps between its marks, so its centre is a mean and needn't be a level. Weight in a distant band can pull a mark far out, and the centre too.", "The shares of the highest filled and the lowest empty state are means over any states that are degenerate with them. Those within 0.3 eV can differ, since a flatter band nearby can outweigh that state.", "The rest of the states lies in shells that aren't named, such as most elements' outer s, or in no orbital, as between the atoms. Most metals' empty p shells aren't projected on, so their neighbours' counts and shares take in part of that weight.", "The remaining notes are on the crystal's structure and ground state.", "The gap in r²SCAN+rVV10 is typically 20 to 30% too narrow, by our tests."], "caution": "Some of these results are doubtful; see the notes after them.", "structure": {"cell": {"a": 6.651, "b": 9.28, "c": 9.384, "alpha": 105.09, "beta": 92.57, "gamma": 101.57}, "sites": [["N", "2i", 0.2307, 0.2056, 0.345], ["N", "2i", 0.243, 0.9587, 0.1183], ["H", "2i", 0.1223, 0.3969, 0.7941], ["H", "2i", 0.2072, 0.2954, 0.566], ["H", "2i", 0.2253, 0.5614, 0.5443], ["H", "2i", 0.2391, 0.7284, 0.0412], ["H", "2i", 0.2412, 0.2062, 0.9119], ["H", "2i", 0.2578, 0.7301, 0.7794], ["H", "2i", 0.297, 0.3945, 0.0826], ["H", "2i", 0.3548, 0.3978, 0.808], ["Cd", "2i", 0.2415, 0.9687, 0.3723], ["C", "2i", 0.2238, 0.3224, 0.4612], ["C", "2i", 0.2351, 0.4691, 0.4485], ["C", "2i", 0.242, 0.833, 0.0096], ["C", "2i", 0.2446, 0.1004, 0.9396], ["C", "2i", 0.2464, 0.0917, 0.0854], ["C", "2i", 0.2517, 0.2283, 0.2104], ["C", "2i", 0.2514, 0.8342, 0.8626], ["C", "2i", 0.252, 0.9709, 0.8274], ["C", "2i", 0.2604, 0.981, 0.6714], ["C", "2i", 0.2638, 0.4951, 0.3107], ["C", "2i", 0.2748, 0.3739, 0.19], ["C", "2i", 0.2871, 0.6539, 0.2947], ["O", "2i", 0.1425, 0.0518, 0.6233], ["O", "2i", 0.1307, 0.7129, 0.3188], ["O", "2i", 0.2521, 0.4524, 0.8529], ["O", "2i", 0.384, 0.9162, 0.5933], ["O", "2i", 0.4545, 0.7182, 0.2624]], "relaxed_in": "r²SCAN+rVV10", "starting_structure": "a measured one from the Crystallography Open Database"}, "values": {"filled_shells": {"N 2p": {"electrons_per_atom": 3.7, "centre_eV": -4.04, "lower_mark_eV": -9.5, "upper_mark_eV": -0.7}, "H 1s": {"electrons_per_atom": 0.6, "centre_eV": -5.74, "lower_mark_eV": -9.5, "upper_mark_eV": -3.0}, "Cd 4d": {"electrons_per_atom": 10.0, "centre_eV": -5.99, "lower_mark_eV": -6.9, "upper_mark_eV": -4.4}, "C 2p": {"electrons_per_atom": 2.6, "centre_eV": -5.04, "lower_mark_eV": -10.1, "upper_mark_eV": -1.1}, "O 2p": {"electrons_per_atom": 4.8, "centre_eV": -2.91, "lower_mark_eV": -6.9, "upper_mark_eV": -0.4}}, "shares_within_0.3_eV_of_the_valence_band_top_percent": {"C 2p": 43, "O 2p": 34, "N 2p": 14, "Cd 4d": 4, "H 1s": 1, "the rest": 4}, "shares_within_0.3_eV_of_the_conduction_band_bottom_percent": {"C 2p": 67, "N 2p": 24, "O 2p": 6, "the rest": 4}, "shares_of_the_highest_filled_state_percent": {"C 2p": 74, "O 2p": 16, "N 2p": 7, "Cd 4d": 1, "the rest": 2}, "shares_of_the_lowest_empty_state_percent": {"C 2p": 68, "N 2p": 23, "O 2p": 6, "the rest": 3}}, "ground_state": {"method": "r²SCAN+rVV10", "program": "our DFT code", "energy_above_hull_meV_per_atom": 183, "magnetic_order": "none"}, "notes_on_the_results": {"notes": ["What a shell has below the lowest energy that is counted, as in the 2s bands of N, O and F, is left out, so its count can be short. That limit may run through a band here, so the marks and centres of C 2p may depend on it."]}, "run_times": {"this_property": ["Our DFT code, r²SCAN+rVV10 single point with density of states (56 atoms, 36 k-points, 378-point k-mesh for the density of states): 2.5 min on 16 vCPUs (AMD EPYC)."]}}